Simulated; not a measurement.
{"formula": "NiFe(PO4)2", "space_group": "P2_1/m", "property": "electric field gradients and quadrupole couplings", "method": {"name": "r²SCAN+U (U = 2.4 eV on Ni and 2.5 eV on Fe)", "program": "our DFT code", "known_error": "In our tests on 74 crystals, none a known magnet or with a U, 83 quadrupole couplings lay typically 10% from the measured ones, but small ones can be far off, and in four salts with nearly degenerate d orbitals Fe's Mössbauer splittings were mostly 1.6 to 3 times too large."}, "notes": ["The gradients are for atoms at rest. Vzz is the tensor's principal value of largest size. A coupling is the size of eQVzz/h, for the isotope's tabulated quadrupole moment Q (Stone, IAEA, INDC(NDS)-0833, 2021). A site's number counts its element's sites in the structure's order.", "The gradient at Ni is less sure than the known error says. In our repeats of gradients over 0.3 × 10²¹ V/m² that passed our other checks, our DFT code's and VASP's sizes differed by over a quarter at 17 of 48 sites of Ni and 12 of 44 of Ir, against 4% of all others.", "The gradients are those of the magnetic state, whose order, uneven filling of the orbitals or slight distortion can give a site a gradient or an asymmetry that the structure's symmetry forbids. Where it makes a site's atoms differ, the largest is given. An NQR line leaves out the hyperfine field of that order, which would split it.", "The remaining notes are on the crystal's structure and ground state.", "In our tests on oxides, the gap in r²SCAN with a U missed measured ones by 0.5 eV on average, and was about as often too wide as too narrow.", "r²SCAN+U can choose the wrong magnetic order, or give one to a crystal that really has none."], "caution": "Some of these results are doubtful; see the notes after them.", "structure": {"cell": {"a": 4.739, "b": 5.736, "c": 9.685, "beta": 90.72}, "sites": [["Ni", "2e", 0.0701, 0.25, 0.221], ["Fe", "2e", 0.439, 0.25, 0.7272], ["P", "2e", 0.6129, 0.25, 0.4026], ["P", "2e", 0.8927, 0.25, 0.9129], ["O", "2e", 0.2061, 0.25, 0.8895], ["O", "2e", 0.2911, 0.25, 0.3815], ["O", "2e", 0.66, 0.25, 0.5577], ["O", "2e", 0.8269, 0.25, 0.0665], ["O", "4f", 0.2399, 0.5406, 0.6688], ["O", "4f", 0.2619, 0.5432, 0.1624]], "relaxed_in": "r²SCAN+U (U = 2.4 eV on Ni and 2.5 eV on Fe)", "starting_structure": "a calculated one from the Alexandria database"}, "values": {"sites": {"Ni": {"Vzz_1e21_V_per_m2": 1.63, "asymmetry": 0.72, "isotope": "61Ni", "quadrupole_coupling_size_MHz": 6.37, "highest_NQR_line_MHz": 3.45}, "Fe": {"Vzz_1e21_V_per_m2": 5.91, "asymmetry": 0.66}, "P1": {"Vzz_1e21_V_per_m2": -1.4, "asymmetry": 0.46}, "P2": {"Vzz_1e21_V_per_m2": 2.15, "asymmetry": 0.7}, "O1": {"Vzz_1e21_V_per_m2": 8.94, "asymmetry": 0.36, "Vzz_axis": "towards a neighbouring P", "isotope": "17O", "quadrupole_coupling_size_MHz": 5.54, "highest_NQR_line_MHz": 1.62}, "O2": {"Vzz_1e21_V_per_m2": 11.0, "asymmetry": 0.94, "Vzz_axis": "at 32° to its shortest bond (to P)", "isotope": "17O", "quadrupole_coupling_size_MHz": 6.82, "highest_NQR_line_MHz": 1.82}, "O3": {"Vzz_1e21_V_per_m2": 8.79, "asymmetry": 0.62, "Vzz_axis": "along c (towards a neighbouring P)", "isotope": "17O", "quadrupole_coupling_size_MHz": 5.44, "highest_NQR_line_MHz": 1.53}, "O4": {"Vzz_1e21_V_per_m2": 10.8, "asymmetry": 0.73, "Vzz_axis": "at 29° to its shortest bond (to P)", "isotope": "17O", "quadrupole_coupling_size_MHz": 6.67, "highest_NQR_line_MHz": 1.84}, "O5": {"Vzz_1e21_V_per_m2": -7.8, "asymmetry": 0.99, "isotope": "17O", "quadrupole_coupling_size_MHz": 4.83, "highest_NQR_line_MHz": 1.28}, "O6": {"Vzz_1e21_V_per_m2": -9.76, "asymmetry": 0.68, "Vzz_axis": "at 83° to its shortest bond (to P)", "isotope": "17O", "quadrupole_coupling_size_MHz": 6.04, "highest_NQR_line_MHz": 1.69}}}, "ground_state": {"method": "r²SCAN+U", "program": "our DFT code", "energy_above_hull_meV_per_atom": 81, "magnetic_order": "antiferromagnetic"}, "notes_on_the_results": {"notes": ["By Löwdin's projections, O2's p orbital along the axis of Vzz holds 1.51 electrons, and the two across it 1.76 each on average; O4's p orbital along the axis of Vzz holds 1.53 electrons, and the two across it 1.76 each on average; O6's p orbital along the axis of Vzz holds 1.83 electrons, and the two across it 1.63 each on average. These counts move charge from anions to cations, so they compare only between sites with like neighbours, and to about 0.03 electron. In our tests such counts followed large changes of a gradient, but not always those of about 10%.", "Where the asymmetry is near 1, Vzz's sign and axis say little.", "The remaining notes are on the crystal's structure and ground state.", "The electrons with a U may settle in several states, and this is the lowest that a search found in this cell."]}, "run_times": {"this_property": ["Our DFT code, r²SCAN+U single point with electric field gradients (48 atoms, 192 k-points, spin-polarised): 4.0 min on 16 vCPUs (AMD EPYC).", "Our DFT code, r²SCAN+U single point (48 atoms, 192 k-points, spin-polarised): 5.8 min on 16 vCPUs (AMD EPYC).", "Together these used 2.6 vCPU-hours."]}}